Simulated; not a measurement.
{"fragment": "SiI2", "formula": "SiI2", "face": "CsCl-type RuSi(110)", "about": "Part of a network of reactions for the thermal atomic layer deposition of RuSi on itself. The slab was cut from the crystal at rev-vdW-DF2's lattice (a = 2.931 Å), and is 6.3 Å thick, with its lowest 50% of atoms held and Ru and Si outermost. In rev-vdW-DF2 it had the lowest surface energy of 8 endings of 5 low-index faces that aren't polar, each in its smallest cell, at chemical potentials midway between those of the film's equilibria with its two neighbouring solids. In rev-vdW-DF2's tests of this slab with Cl, CO and an adatom, a finer k-mesh than the energies' moved an energy of adsorption by up to 0.03 eV (1.5%), a wider cell (where the site was the same) by 0.02 eV (1.1%), and more held layers by 0.04 eV (2.2%), where the percentages are of those energies' mean size. The film is taken to be this form of the crystal, though it may grow in another, or be amorphous.", "method": "Plane-wave PAW DFT. rev-vdW-DF2 made the structures and vibrations, from starts that learned potentials proposed, and r²SCAN+rVV10, optB88-vdW and RPBE are single points on those structures. optB88-vdW is close kin to rev-vdW-DF2, so their agreement shows little, and RPBE has no dispersion, so it binds large fragments too weakly. A star marks what is adsorbed. Each fragment is alone in its cell on a clean face, where a film that grows is crowded and rough. Energies are electronic, with no zero-point energy unless they say so. The slab is Ru32Si32, with its lowest 32 atoms held, in a cell of 0.97 nm² by 22.5 Å, with a dipole correction. Its k-mesh is 2×2 shifted for structures and 3×3 for energies, which are extrapolated from a Gaussian smearing of 0.2 eV. Each energy had a search for lower electronic states. rev-vdW-DF2's also tested for a magnet, and the other methods have spin only where it found one. Free molecules and solids were relaxed in rev-vdW-DF2 too, in cells and meshes of their own, and each method has one cutoff for them and the slab. Atoms count as bonded within 1.22 times the sum of their covalent radii plus 0.1 Å, and hollows of different stacking aren't told apart. Wavenumbers are with the slab held still, so by the reduced mass the stretch of a bond to one of its atoms is too low, by up to about half where that atom is much the lighter.", "search": "The learned potential PET-MAD relaxed 112 starts, which were made by docking it at random sites. It then tried 64 changes to the lowest. Another learned potential relaxed 144 more starts. DFT relaxed 5 of the proposed structures.", "known_errors": ["Against 9 binding energies of H, O and small molecules on Ru, Rh and Ir, derived from measurements, the mean absolute error was 0.33 eV (29% of the mean size) in rev-vdW-DF2, 0.49 (43%) in r²SCAN+rVV10, 0.33 (29%) in optB88-vdW and 0.29 (25%) in RPBE. In rev-vdW-DF2, all of them were too strong. RPBE's error is mostly that of NH₃ and two alkanes, which it binds too weakly or not at all. In rev-vdW-DF2, 7 differences between them of over 0.2 eV (0.61 on average) were 25% off, and 100% had the right sign. So rev-vdW-DF2 missed our pass mark (0.2 eV and 25%, with differences under 50% off and 85% right in sign). Trends between faces are barely tested. No measured case had a halogen, a precursor or a large ligand, or was on Mo or a compound.", "A random 75 early fragments were searched again, about three times as hard and from another seed. In rev-vdW-DF2 that found a state over 0.1 eV lower (3% of a mean formation energy) in 6 of them, by at most 0.8 eV. The larger ones among them had had about 50 to 65 starts on PET-MAD, where later ones have 112."], "first_starts_that_became_something_else_on_PET-MAD": {"SiI* + I*": 20, "2 I* + Si*": 19}, "adsorption_energy_eV": {"reaction": "SiI2(g) → SiI2*", "rev-vdW-DF2": -2.73, "r²SCAN+rVV10": -2.92, "optB88-vdW": -2.65, "RPBE": -1.45, "range": "1.47 eV, 60% of their mean size (0.27 eV without RPBE)", "signs": "agree"}, "formation_energy_eV": {"reaction": "2 HI(g) + SiH4(g) → SiI2* + 3 H2(g)", "rev-vdW-DF2": -2.82, "r²SCAN+rVV10": -2.74, "optB88-vdW": -2.78, "RPBE": -1.48, "range": "1.34 eV, 55% of their mean size (0.08 eV without RPBE)", "signs": "agree"}, "desorption": {"about": "Whole, by detailed balance with an ideal gas, assuming that every collision sticks with no barrier, on 15 sites a nm². It may react sooner. The adsorbate's atoms vibrate harmonically on a rigid slab, with imaginary modes and those under 50 cm⁻¹ raised to that, which understates the entropy of what is loosely bound.", "°C": [200, 300, 400], "rev-vdW-DF2_zero_point_change_on_adsorbing_eV": 0.02, "free_energy_of_adsorption_at_10_Pa_eV": {"rev-vdW-DF2": [-1.39, -1.13, -0.87], "r²SCAN+rVV10": [-1.58, -1.32, -1.06], "optB88-vdW": [-1.31, -1.05, -0.79], "RPBE": [-0.11, 0.15, 0.41]}, "log10_rate_constant_per_s": {"rev-vdW-DF2": [-11.1, -6.3, -2.9], "r²SCAN+rVV10": [-13.2, -8.0, -4.3], "optB88-vdW": [-10.3, -5.6, -2.3], "RPBE": [2.5, 5.0, 6.7], "range": [15.7, 13.0, 11.0], "range_without_RPBE": [2.9, 2.4, 2.0]}}, "in_rev-vdW-DF2": {"bonded": "I to 1 Ru (×2); Si to 1 Ru", "bonds_to_the_slab_Å": {"I1–Ru(s)": [2.77], "Si2–Ru(s)": [2.35], "I3–Ru(s)": [2.77]}, "own_bonds_Å": {"I1–Si2": 2.91, "Si2–I3": 2.73}, "bader_charge_e": 0.05, "bader_charges_e": {"I1": -0.27, "Si2": 0.6, "I3": -0.28}, "work_function_eV": {"clean": 5.14, "with_it": 4.93}, "d_band_centre_of_the_bonded_atoms_when_clean_eV": -1.33, "largest_move_of_a_slab_atom_Å": 0.14, "wavenumbers_cm-1": "26 36 49 60 100 104 143 185 268", "poses_and_their_eV_above_it_on_the_structures_mesh": [["I to 1 Ru (×2); Si to 1 Ru", 0.0], ["Si to 2 Ru and 2 Si", 0.02]], "structure_Å": "I1 0.00 0.00 2.63; Si2 2.30 -1.75 2.25; I3 1.10 -4.16 2.72; Ru(s) -0.45 0.56 -0.05; Ru(s) 2.88 -1.81 -0.03; Ru(s) 1.23 -4.26 -0.05"}, "doubts": ["Some of these results are doubtful; see the notes after them."], "notes_on_the_results": {"doubts": ["In DFT 3 of its 5 starts didn't stay whole, and the lowest of those became SiI* + I*, so this minimum may be a high and short-lived one, whose energy is no guide to how strongly the face binds it."]}, "run_times": ["a search for a fragment's poses with the learned potential PET-MAD (67 atoms): 316 s on 16 vCPUs (AMD EPYC).", "relaxations with a learned potential, and not DFT (67 atoms): 6 s on one shared H100.", "rev-vdW-DF2 relaxation of a slab, 6 runs (64 to 67 atoms): 22 to 187 s each on 16 vCPUs (AMD EPYC, Intel Xeon).", "rev-vdW-DF2 single point on a slab, with a search for lower electronic states, 4 runs (64 to 67 atoms): 13 to 248 s each on 16 vCPUs (AMD EPYC).", "r²SCAN+rVV10 single point on a slab, with a search for lower electronic states, 2 runs (64 to 67 atoms): 57 to 262 s each on 16 vCPUs (AMD EPYC, Intel Xeon).", "optB88-vdW single point on a slab, with a search for lower electronic states, 2 runs (64 to 67 atoms): 25 s each on 16 vCPUs (AMD EPYC).", "RPBE single point on a slab, with a search for lower electronic states, 2 runs (64 to 67 atoms): 15 to 60 s each on 16 vCPUs (AMD EPYC, Intel Xeon).", "rev-vdW-DF2 force constants of an adsorbate by finite differences in the DFT code (67 atoms): 300 s on 16 vCPUs (Intel Xeon)."]}